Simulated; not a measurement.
{"formula": "VO(PO4)", "space_group": "Cc", "property": "band gap", "method": {"name": "HSE06, without phonons or spin–orbit coupling, but for the values that name the coupling", "program": "dft", "known_error": "In our tests on 25 oxides of early transition metals to which it gave 2 to 4 eV, HSE06 missed the measured gap, mostly an edge of absorption, by 0.4 eV on average, and was usually too wide."}, "notes": ["Coordinates of k are in the reciprocal axes of the conventional cell."], "structure": {"cell": {"a": 7.241, "b": 6.946, "c": 7.253, "beta": 116.2}, "sites": [["V", "4a", 0, 0.2308, 0], ["P", "4a", 0.2084, 0.3753, 0.7094], ["O", "4a", 0.0482, 0.4936, 0.0433], ["O", "4a", 0.0989, 0.2445, 0.7983], ["O", "4a", 0.1932, 0.1548, 0.1932], ["O", "4a", 0.3059, 0.2461, 0.6056], ["O", "4a", 0.3739, 0.4956, 0.8789]], "relaxed_in": "r²SCAN", "starting_structure": "a calculated one from the Materials Project"}, "values": {"band_gap_eV": 3.31, "gap_type": "indirect", "valence_top_at": "zone-boundary point k = (0.5, 0.5, −0.5)", "conduction_bottom_at": "Γ", "least_direct_gap_eV": 3.34, "least_direct_gap_at": "Γ", "band_gap_with_spin_orbit_eV": 3.31}, "ground_state": {"method": "r²SCAN", "program": "dft", "energy_above_hull_meV_per_atom": 0, "band_gap_eV": 2.03, "magnetic_order": "none"}, "notes_on_the_results": {"notes": ["Spin–orbit coupling doesn't change the gap in r²SCAN on this structure, and so is taken not to change HSE06's."]}, "run_times": {"this_property": ["HSE06 single point with band energies (14 atoms, 75 k-points, bands at 5 k-points): 32 s on 16 vCPUs (AMD EPYC).", "r²SCAN+SOC single point with band energies (14 atoms, 75 k-points, with a search for the band edges over many further k-points): 21 s on 16 vCPUs (AMD EPYC).", "Together these used 14 vCPU-minutes.", "Of these, the runs added for a study of the band edges with spin–orbit coupling (methods run: r²SCAN+SOC) used 5.6 vCPU-minutes.", "A calculation may also rest on runs that weren't added for it."]}}